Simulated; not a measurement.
{"formula": "SrSnF6", "space_group": "P312", "property": "elastic stiffness", "method": {"name": "r²SCAN, from the stresses under strains of about 1% with the atoms relaxed, at 0 K", "program": "dft", "known_error": "In our tests of r²SCAN on semiconductors and insulators without moments, the bulk modulus was typically 6% from the measured one (167 crystals), and the shear modulus 4%, mostly too high (57)."}, "notes": ["The constants are the independent ones, in Voigt's notation, with x along a and y in the plane of a and b.", "The first three moduli are a polycrystal's, as Hill's means of Reuss's and Voigt's bounds, and they give the sound speeds and the Debye temperature. The hydrostatic bulk modulus is a single crystal's, in the limit of zero pressure. The minimum conductivity is Cahill's estimate of what vibrations alone would carry in the same solid fully disordered, at high temperature, and isn't the crystal's.", "An elastically stable crystal can still have unstable vibrations.", "The values leave out spin–orbit coupling.", "The remaining notes are on the crystal's structure and ground state.", "The gap of a halide in r²SCAN is typically 25 to 35% too narrow, by our tests."], "caution": "Some of these results are doubtful; see the notes after them.", "values": {"bulk_modulus_GPa": 25.9, "shear_modulus_GPa": 11.4, "young_modulus_GPa": 29.8, "poisson_ratio": 0.31, "elastically_stable": true, "elastic_constants_GPa": {"C11": 28.7, "C12": 17.3, "C13": 27.3, "C33": 64.0, "C44": 33.7, "C15": 10.3}, "density_g_per_cm3": 3.89, "hydrostatic_bulk_modulus_GPa": 22.4, "bulk_modulus_bounds_GPa": [22.4, 29.5], "shear_modulus_bounds_GPa": [4.9, 17.9], "universal_anisotropy_index": 14, "bulk_over_shear_modulus": 2.28, "young_moduli_along_x_y_z_GPa": [8.3, 8.3, 31.6], "linear_compressibilities_along_x_y_z_per_TPa": [25.3, 25.3, -5.92], "longitudinal_sound_speed_km_per_s": 3.25, "transverse_sound_speed_km_per_s": 1.71, "mean_sound_speed_km_per_s": 1.91, "debye_temperature_K": 221, "minimum_lattice_thermal_conductivity_W_per_m_K": 0.56}, "structure": {"cell": {"a": 5.448, "c": 5.323}, "sites": [["Sr", "1a", 0, 0, 0], ["Sn", "1d", "1/3", "2/3", 0.5], ["F", "6l", 0.0453, 0.3707, 0.2809]], "relaxed_in": "r²SCAN", "starting_structure": "a calculated one from the Alexandria database"}, "ground_state": {"method": "r²SCAN", "program": "dft", "energy_above_hull_meV_per_atom": 20, "magnetic_order": "none"}, "notes_on_the_results": {"notes": ["The crystal is so anisotropic that its polycrystal's shear modulus, and what follows from that, is only a rough guide.", "The remaining notes are on the crystal's structure and ground state.", "The crystal lies 20 meV per atom above another structure of this formula, one from our own calculations in space group P4_2/m."]}, "run_times": {"this_property": ["r²SCAN relaxation in a fixed cell for the elastic constants, 4 runs (8 atoms, 150 k-points): from 8 s (6 steps) to 19 s (5 steps) on 16 vCPUs, summing to 45 s.", "r²SCAN relaxation in a fixed cell for the elastic constants (8 atoms, 150 k-points, 1 step): 5 s on 4 vCPUs (AMD EPYC).", "Together these used 12 vCPU-minutes."]}}